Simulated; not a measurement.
{"formula": "Ba5TiN4F2", "space_group": "Amm2", "property": "band gap", "method": {"name": "HSE06, without phonons or spin–orbit coupling, but for the values that name the coupling", "program": "dft", "known_error": "We have no test on such crystals, and in our tests on other compounds of early transition metals HSE06 was usually wider than the measured gap, mostly an edge of absorption, by 0.4 to 1.0 eV."}, "notes": ["Coordinates of k are in the reciprocal axes of the conventional cell."], "values": {"band_gap_eV": 1.56, "gap_type": "indirect", "valence_top_at": "zone-boundary point k = (0.5, 0, 0)", "conduction_bottom_at": "Γ", "least_direct_gap_eV": 1.62, "least_direct_gap_at": "Γ", "band_gap_with_spin_orbit_eV": 1.55}, "structure": {"cell": {"a": 7.783, "b": 10.2, "c": 6.37}, "sites": [["Ba", "2a", 0, 0, 0], ["Ba", "8f", 0.2824, 0.1815, 0.4902], ["Ti", "2b", 0.5, 0, 0.011], ["N", "4c", 0.2924, 0, 0.1878], ["N", "4e", 0.5, 0.1548, 0.8295], ["F", "4d", 0, 0.2187, 0.7577]], "relaxed_in": "r²SCAN", "starting_structure": "a calculated one from the Alexandria database"}, "ground_state": {"method": "r²SCAN", "program": "dft", "energy_above_hull_meV_per_atom": 83, "band_gap_eV": 1.03, "magnetic_order": "none"}, "notes_on_the_results": {"notes": ["The gap with spin–orbit coupling is HSE06's, less the 0.01 eV that the coupling takes from the gap in r²SCAN on this structure."]}, "run_times": {"this_property": ["HSE06 single point with band energies (12 atoms, 84 k-points, bands at 4 k-points): 28 s on 16 vCPUs (AMD EPYC).", "r²SCAN+SOC single point with band energies (12 atoms, 45 k-points, with a search for the band edges over many further k-points): 51 s on 16 vCPUs (AMD EPYC).", "Together these used 21 vCPU-minutes.", "Of these, the runs added for a study of the band edges with spin–orbit coupling (methods run: r²SCAN+SOC) used 14 vCPU-minutes.", "A calculation may also rest on runs that weren't added for it."]}}